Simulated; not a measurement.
{"formula": "CrSn2Se4", "space_group": "Pbam", "property": "band gap", "method": {"name": "HSE06, without phonons or spin–orbit coupling", "program": "dft", "known_error": "In our tests HSE06 left no gap in two magnets that are measured to have one of about 1 eV or more."}, "notes": ["The calculation keeps the crystal's symmetry, so it could miss a gap that needs orbitals or charges to order, or atoms to pair.", "The remaining notes are on the crystal's structure and ground state.", "Without a U, r²SCAN can turn an insulating sulfide or selenide with moments into a metal, as r²SCAN did GaV₄S₈ in our tests, though most such metals had no gap in HSE06 either.", "r²SCAN can give a metal moments that are too large, or that the real one lacks, and can choose the wrong order."], "structure": {"cell": {"a": 7.295, "b": 12.659, "c": 3.882}, "sites": [["Cr", "2a", 0, 0, 0], ["Sn", "4h", 0.1382, 0.3512, 0.5], ["Se", "4g", 0.1133, 0.8102, 0], ["Se", "4h", 0.2182, 0.0504, 0.5]], "relaxed_in": "r²SCAN", "starting_structure": "a calculated one from the Alexandria database"}, "values": {"band_gap_eV": 0.0}, "ground_state": {"method": "r²SCAN", "program": "dft", "energy_above_hull_meV_per_atom": 77, "band_gap_eV": 0.0, "band_gap_with_spin_orbit_eV": 0.0, "magnetic_order": "ferromagnetic"}, "notes_on_the_results": {"notes": ["Neither spin has a gap at the Fermi level in HSE06."]}, "run_times": {"this_property": ["HSE06 single point with band energies (14 atoms, 48 k-points, bands at 6 k-points, spin-polarised): 2.4 min on 16 vCPUs (AMD EPYC).", "HSE06 single point with band energies (14 atoms, 48 k-points, bands at 6 k-points, spin-polarised): 1.8 min on 32 vCPUs (AMD EPYC).", "PBEsol+U single point, 6 runs (14 atoms, 8 k-points, spin-polarised): 9 to 12 s each on 4 vCPUs (AMD EPYC), summing to 67 s.", "PBEsol+U search for the lowest filling of the orbitals (14 atoms, 8 k-points, spin-polarised, light settings): 10 s on 4 vCPUs (AMD EPYC).", "Together these used 1.7 vCPU-hours."]}}